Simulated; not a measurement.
{"formula": "CdGa4P4S", "space_group": "R3m", "property": "point defect", "of": {"defect": "Si on Ga's site", "site": ["Ga", "3a", 0, 0, 0.4007]}, "method": {"name": "r²SCAN supercell at one k-point, searched from several starting structures in PBEsol, corrected for its size, and set against HSE06's band edges", "program": "VASP 6.6.1, with our DFT code for the band edges and the permittivity, and pydefect 0.10.1 for the correction", "known_error": "Twenty donors' levels were 0.15 eV from measured ones on average, but the seven deeper than 0.1 eV were 0.4 off and the worst 1.4; formation energies were 0.5 eV off for Schottky and Frenkel pairs, nearly all in halides, and a like calculation of neutral oxygen vacancies was 0.8 eV off."}, "notes": ["Only the nearest neighbours are listed, so longer bonds may be left out.", "The remaining notes are on the crystal's structure and ground state.", "The gap in r²SCAN is typically 20 to 30% too narrow, by our tests."], "values": {"host_band_gap_eV": 2.36, "stable_charges": [1, 0], "transition_levels": [{"charges": "+1/0", "above_valence_band_eV": 2.34, "below_conduction_band_eV": 0.02, "kind": "shallow donor"}], "formation_energy_with_fermi_level_at_valence_band_top_eV": {"+1": -1.09, "0": 1.25, "-1": 3.71}, "formation_energy_with_fermi_level_in_mid_gap_eV": 0.09, "growth_for_these_energies": {"favours_the_defect": "most", "chemical_potentials_from_elements_at_0_K_eV": {"Si": 0.0, "Ga": -0.67}, "in_equilibrium_with": ["the phases into which the crystal would decompose, in its place", "elemental Si", "solid CdS from the Materials Project", "solid GaP from the Materials Project", "solid CdSiP₂ from the Materials Project", "solid Cd₄SiS₆ from the Materials Project"]}}, "structure": {"cell": {"a": 3.885, "c": 48.454}, "sites": [["Cd", "3a", 0, 0, 0], ["Ga", "3a", 0, 0, 0.1969], ["Ga", "3a", 0, 0, 0.4007], ["Ga", "3a", 0, 0, 0.5947], ["Ga", "3a", 0, 0, 0.7988], ["P", "3a", 0, 0, 0.0516], ["P", "3a", 0, 0, 0.2459], ["P", "3a", 0, 0, 0.4497], ["P", "3a", 0, 0, 0.8478], ["S", "3a", 0, 0, 0.6421]], "relaxed_in": "r²SCAN", "starting_structure": "a calculated one, made by putting other elements into a structure from the Materials Project or the Crystallography Open Database and relaxing it with the learned potential PET-OMat"}, "ground_state": {"method": "r²SCAN", "program": "our DFT code", "energy_above_hull_meV_per_atom": 21, "magnetic_order": "none"}, "notes_on_the_results": {"notes": ["Charges from +1 to −1 were calculated, in a supercell of 70 atoms whose images lie 10.3 Å apart. There, at one mean-value k-point, away from Γ, VASP relaxed 14 defect structures with PBEsol, and then, with r²SCAN, the best at each charge that the defect held. A relaxation stops, often at its first step in the second functional, once it is predicted to gain under 4 meV more in the first or 8 meV in the second, and that gain is counted. One that runs out of steps may have up to 50 meV left. The size correction (after Kumagai and Oba) uses a static permittivity of 11.1 to 11.2 by axis. Of three sites it is on the one that is lowest at a charge of +1, by 0.33 and 0.43 eV in PBEsol. Its other charges were started only there, and on another site its levels may differ. Of the four sites that Ga has, only three were calculated.", "Aligned by the mean electrostatic potential, HSE06's valence-band top lies 0.25 eV below r²SCAN's, and its conduction-band bottom 0.20 eV above r²SCAN's, whose gap is 1.91 eV with the supercell's settings. Unless it is said below, a deep level stays put while those edges move, so its depth changes by that edge's shift.", "The level (+1/0) is shallow: no deeper state of its electron was found by a search that began in PBEsol, and a hydrogen-like model with a calculated band mass of 0.2 free-electron masses binds it by roughly 0.022 eV. No negative state was found to be stable in the gap (though the crossing (+1/−1) lies only 0.04 eV inside the conduction band).", "At a charge of +1, it has 4 P at 2.28 Å, where Ga had 4 P at 2.37 Å.", "At a charge of −1 it or the atoms near it can rearrange, but the best such structure that was found misses being stable by 0.10 eV where it comes nearest: it has 3 P at 2.32 Å, where Ga had 4 P at 2.37 Å (of which 1 P is now 3.43 Å away), and lies 1.2 Å off the site.", "These energies put the crystal 21 meV per atom above its competing phases of other formulas, which is within the functional's error, so it is taken as level with them, which narrows the chemical potentials' range or fixes them.", "With the Fermi level less than 1.09 eV above the valence-band top its energy is below zero, so it would form until it had pushed the Fermi level back."]}, "run_times": {"this_property": ["Our DFT code, r²SCAN single point (10 atoms, 49 k-points): 6 s on 4 vCPUs (Intel Xeon Platinum 8375C).", "Our DFT code, HSE06 single point with band energies (10 atoms, 49 k-points, bands at 1 k-point): 39 s on 16 vCPUs (AMD EPYC).", "Our DFT code, r²SCAN single point with band energies (10 atoms, 121 k-points, bands at 4 k-points): 23 s on 4 vCPUs (Intel Xeon Platinum 8259CL).", "Our DFT code, r²SCAN DFPT Γ-point phonons, permittivity and Born charges with their ground state (10 atoms, 100 k-points, 675-point k-mesh for the density and further k-points of its own for the field's response): 76 s on 16 vCPUs (Intel Xeon).", "pydefect, finite-size charge corrections, 13 runs: 2 to 3 s each on 4 vCPUs (AMD EPYC), summing to 36 s.", "Its runs, timed or not, include those on the perfect crystal, and any on an element, but not those behind its hull of competing phases."]}}